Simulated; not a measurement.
{"formula": "CsRbGeTeS2", "space_group": "C2/m", "property": "relaxed structure and formation energy", "method": {"name": "r²SCAN+rVV10", "program": "dft"}, "notes": ["A learned potential took the relaxation's first steps, and DFT finished it. No distortion of lower symmetry was looked for, except any that an order of spins or orbitals brings, so the crystal may be unstable against one.", "The values with spin–orbit coupling rest on a further run, with no atom moved. All the others leave it out.", "The hull is built from a list of measured and predicted phases of these elements, in the same method. Most of those were relaxed by a learned potential and then loosely by DFT, which in a few left the potential's cell as it was.", "A label such as S1 counts that element's sites, in the structure's order.", "The formation energy is relative to bcc Cs, bcc Rb, diamond Ge, trigonal Te and orthorhombic S₈.", "Our list of phases has no other structure of this formula, so none was compared.", "The gap in r²SCAN+rVV10 is typically 20 to 30% too narrow, by our tests."], "structure": {"cell": {"a": 14.604, "b": 7.371, "c": 10.35, "beta": 128.61}, "sites": [["Cs", "4i", 0.1828, 0, 0.7976], ["Rb", "4i", 0.4072, 0, 0.6639], ["Ge", "4i", 0.1163, 0, 0.1851], ["Te", "4i", 0.3158, 0, 0.2562], ["S", "4g", 0, 0.2283, 0], ["S", "4i", 0.1155, 0, 0.3926]], "relaxed_in": "r²SCAN+rVV10", "before_relaxation": {"source": "a calculated one from the Open Quantum Materials Database", "space_group": "C2/m", "cell": {"a": 14.952, "b": 7.474, "c": 10.588, "beta": 128.36}, "sites": [["Cs", "4i", 0.1791, 0, 0.7942], ["Rb", "4i", 0.4029, 0, 0.6503], ["Ge", "4i", 0.114, 0, 0.1804], ["Te", "4i", 0.31, 0, 0.2456], ["S", "4g", 0, 0.228, 0], ["S", "4i", 0.1145, 0, 0.3864]]}}, "values": {"formation_energy_eV_per_atom": -0.997, "energy_above_hull_meV_per_atom": 34, "cohesive_energy_eV_per_atom": 3.38, "band_gap_eV": 1.9, "gap_is_direct": false, "least_direct_gap_eV": 2.04, "density_g_per_cm3": 3.68, "volume_Å3_per_atom": 36.28, "magnetic_order": "none", "formation_energy_with_spin_orbit_eV_per_atom": -0.996, "band_gap_with_spin_orbit_eV": 1.87, "least_direct_gap_with_spin_orbit_eV": 1.93, "dimensions_of_bonding": 3, "is_polar": false, "nearest_neighbours_Å": {"Ge–S": 2.15, "Ge–Te": 2.52, "Rb–S": 3.33, "Cs–S": 3.49}, "neighbours": {"Cs": "4 S (1 at 3.49, 1 at 3.66 and 2 at 4.21 Å) and 3 Te (2 at 3.73 and 1 at 3.85 Å) [2 more S at 4.62 Å]", "Rb": "5 S (1 at 3.33, 2 at 3.47 and 2 at 3.71 Å) and 2 Te at 3.54 and 3.59 Å", "Ge": "3 S (1 at 2.15 and 2 at 2.31 Å) and 1 Te at 2.52 Å [GeS₃Te tetrahedron, angles 94 to 116°]", "Te": "1 Ge at 2.52 Å, 2 Rb at 3.54 and 3.59 Å and 3 Cs (2 at 3.73 and 1 at 3.85 Å)", "S1": "2 Ge at 2.31 Å (86° apart), 2 Rb at 3.47 Å and 2 Cs at 4.21 Å", "S2": "1 Ge at 2.15 Å, 3 Rb (1 at 3.33 and 2 at 3.71 Å) and 2 Cs at 3.49 and 3.66 Å"}, "shortest_distances_of_other_pairs_Å": {"Ge–Ge": 3.16}, "lowest_mixture_of_other_formulas": [{"formula": "CsRbGeS3", "space_group": "C2/m", "share_of_atoms": 0.667, "formation_energy_eV_per_atom": -1.147, "structure_is_from": "OQMD"}, {"formula": "Cs2GeTe4", "space_group": "Pnma", "share_of_atoms": 0.194, "formation_energy_eV_per_atom": -0.727, "structure_is_from": "the Materials Project"}, {"formula": "Rb3GeTe3", "space_group": "C2/c", "share_of_atoms": 0.13, "formation_energy_eV_per_atom": -0.963, "structure_is_by_analogy": true}, {"formula": "Ge", "share_of_atoms": 0.009}], "energy_above_that_mixture_meV_per_atom": 34}, "notes_on_the_results": {"notes": ["Through its 1 Te and 3 S, Ge shares an edge with 1 Ge. That count leaves out Cs and Rb.", "No moments survive from a start with parallel spins.", "The band gap is indirect, from Γ to the zone-boundary point k = (1, 0, −0.5). The least direct gap lies at a point near k = (0.75, 0, −0.31). Here k is in the reciprocal axes of the conventional cell."], "on_the_method": {"known_error": "On compounds with a large volume per atom in our tests, it missed measured formation enthalpies by 0.06 eV per atom and volumes by 1.7% on average. Its competing phases and elements may have used any of our builds. Put on one zero, their energies agreed within 0.13 meV per atom in nine of ten, but about one magnetic run in fifty ended in another state."}}, "run_times": {"relaxation_and_ground_state": ["The learned potential PET-MAD, first guess at the structure, which DFT may not use (12 atoms): 14 s on 4 vCPUs (AMD EPYC).", "r²SCAN+rVV10 single point, 2 runs (12 atoms): 9 s (18 k-points) and 20 s (24 k-points, spin-polarised) on 4 vCPUs (Intel Xeon).", "r²SCAN+rVV10 relaxation, 2 runs (12 atoms): 10 s (96 k-points, 2 steps) and 13 s (24 k-points, 8 steps) on 16 vCPUs.", "r²SCAN+rVV10 single point with band energies, 2 runs (12 atoms, 24 k-points): 10 s (bands at 32 k-points) and 20 s (bands at 72 k-points) on 16 vCPUs.", "r²SCAN+rVV10 single point with band energies (12 atoms, 24 k-points, bands at 11 k-points): 13 s on 4 vCPUs (Intel Xeon).", "r²SCAN+rVV10+SOC single point with band energies (12 atoms, 18 k-points, bands at 12 k-points): 15 s on 16 vCPUs (Intel Xeon).", "Together these used 22 vCPU-minutes."]}}